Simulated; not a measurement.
{"formula": "KAcTiO4", "space_group": "P4/nmm", "property": "refractive index and optical absorption", "method": {"name": "r²SCAN by independent particles, moved to HSE06's gap, without excitons, local fields, phonons or spin–orbit coupling", "program": "dft", "known_error": "In our tests on 54 crystals with direct gaps over 1.2 eV, it missed the refractive index measured below the gap by 3% on average, while Abbe numbers were about a quarter too high, and absorption near the edge was often only half the measured."}, "notes": ["The onsets share the error of HSE06's gap. In our tests on 35 oxides of early transition metals to which it gave over 4 eV, HSE06's gap was always wider than the measured one, mostly an edge of absorption, by 1.0 eV on average.", "The remaining notes are on the crystal's structure and ground state.", "The gap in r²SCAN is typically 20 to 30% too narrow, by our tests."], "caution": "Some of these results are doubtful; see the notes after them.", "structure": {"origin_choice": 2, "cell": {"a": 3.859, "c": 13.887}, "sites": [["K", "2c", 0.25, 0.25, 0.0913], ["Ac", "2c", 0.25, 0.25, 0.3907], ["Ti", "2c", 0.25, 0.25, 0.7676], ["O", "2c", 0.25, 0.25, 0.5729], ["O", "2c", 0.25, 0.25, 0.8924], ["O", "4f", 0.75, 0.25, 0.263]], "relaxed_in": "r²SCAN", "starting_structure": "a guess, made by putting other elements into another crystal's structure, and relaxing or resizing it with learned potentials"}, "values": {"refractive_index_at_long_wavelengths": 1.99, "electronic_permittivity": 3.95, "refractive_index_at_589_nm": 2.03, "refractive_index_at_589_nm_by_polarisation": {"across c": 2.02, "along c": 2.05}, "birefringence_at_long_wavelengths": 0.04, "birefringence_at_589_nm": 0.037, "abbe_number": 33, "onset_of_direct_absorption_at_1_per_μm_eV": 4.25, "onset_above_band_gap_eV": 0.15, "onset_of_direct_absorption_at_10_per_μm_eV": 5.25, "direct_absorption_at_589_nm_per_μm": 0, "efficiency_of_an_ideal_solar_cell_0.5_μm_thick_by_direct_absorption_percent": 0.0}, "ground_state": {"method": "r²SCAN", "program": "dft", "energy_above_hull_meV_per_atom": 0, "magnetic_order": "none"}, "notes_on_the_results": {"notes": ["Every transition is moved up by 1.23 eV, which makes the least direct gap 4.23 eV, as in HSE06. The band gap in HSE06 is 4.09 eV, and without phonons nothing is absorbed between the two.", "The transition across r²SCAN's least direct gap, at Γ, is forbidden or nearly so: its Kane energy 2|p|²/m is under 0.01 eV. The first transition at that point whose mean Kane energy is 1 eV or more lies 0.06 eV higher.", "Some polarisation reaches 1 per μm at 4.23 eV, and at 5.40 eV all of them do, a spread of 1.17 eV. By axis, it is first reached at 4.23 eV across c and 5.40 eV along c.", "Up to 11 eV, the mean ε₂, smoothed by 0.1 eV, has peaks of 3.6 at 6.7 eV, 5.2 at 7.7 eV, 4.9 at 9.3 eV and 5.3 at 10.1 eV.", "Spin–orbit coupling, which is left out, narrows the least direct gap by 0.17 eV, and may move the onsets by as much."]}, "run_times": {"this_property": ["HSE06 single point with band energies (14 atoms, 50 k-points, bands at 6 k-points): 40 s on 16 vCPUs (Intel Xeon).", "r²SCAN single point with independent-particle optics, 2 runs (14 atoms, 100 k-points): 27 s (1 k-point for the optics, 57 empty bands) and 7.5 min (78 empty bands, k·p interpolation between the k-points) on 4 vCPUs (Intel Xeon).", "Together these used 43 vCPU-minutes."]}}